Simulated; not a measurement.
{"formula": "AgNiF5", "space_group": "C2/c", "property": "surface energy and band edges", "of": {"face": "(0 0 1)", "termination": "half a plane of F, with F at 0.92 Å and F at 1.38 Å beneath it as cut"}, "method": {"name": "r²SCAN+U (U = 2.4 eV on Ni) on a slab, with HSE06 for the band edges that are marked so", "program": "dft"}, "notes": ["The cut leaves half of one plane on each side, and a face that ends in a whole plane can have very different values.", "The cut breaks 3.8 Ni–F (1.93 Å) bonds per nm², besides 7.5 Ag–F (2.71 Å) contacts, for the two new faces together.", "With a U, the d or f electrons at a face may have several states, and no other was sought.", "The slab is bare and stoichiometric. A learned potential (PET-OMat) chose its cut and starting positions, from which r²SCAN+U relaxed it, with its middle held.", "The remaining notes are on the crystal's structure and ground state.", "A non-collinear magnetic order, of which none was calculated, may be lower.", "In our tests on five chlorides and bromides, the gap in r²SCAN with a U was up to 1.5 eV too narrow. We have tested no fluoride, whose gap may be several eV too narrow.", "r²SCAN+U can choose the wrong magnetic order, or give one to a crystal that really has none."], "caution": "Some of these results are doubtful; see the notes after them.", "values": {"surface_energy_J_per_m2": null, "ionisation_energy_eV": null, "electron_affinity_eV": null}, "structure": {"cell": {"a": 7.083, "b": 7.5, "c": 7.498, "beta": 112.05}, "sites": [["Ag", "4a", 0, 0, 0], ["Ni", "4b", 0, 0.5, 0], ["F", "4e", 0, 0.4412, 0.25], ["F", "8f", 0.0374, 0.2483, 0.9493], ["F", "8f", 0.1996, 0.0503, 0.3827]], "relaxed_in": "r²SCAN+U (U = 2.4 eV on Ni)", "starting_structure": "a calculated one, made by putting other elements into a structure from the Materials Project or the Crystallography Open Database and relaxing it with the learned potential PET-OMat", "slab": {"atoms": 84, "thickness_A": 20.8, "surface_cell": {"a": 7.08, "b": 7.5, "gamma": 90.0}}}, "ground_state": {"method": "r²SCAN+U", "program": "dft", "energy_above_hull_meV_per_atom": 9, "magnetic_order": "antiferromagnetic"}, "notes_on_the_results": {"notes": ["The slab, or the cell that it's set against, may not have kept the crystal's state of spins and orbitals, since the slab has under a quarter of that cell's gap. So its figures are unreliable, and none is given as a value."], "on_the_method": {"known_error": "None applies, since it gives no value."}}, "run_times": {"this_property": ["The learned potential PET-OMat, first guess at the structure, which DFT may not use (28 atoms): 13 s on 4 vCPUs (Intel Xeon).", "The learned potential PET-OMat, screening and relaxations of candidate slabs, 4 runs: from 2.0 min (at most 96 atoms, 1 face) to 9.3 min (at most 194 atoms, 5 faces) on 16 vCPUs (AMD EPYC), summing to 23 min.", "r²SCAN+U relaxation in a fixed cell, 9 runs (spin-polarised, cell with vacuum): from 72 s (56 atoms, 12 k-points, 7 steps) to 25 min (84 atoms, 30 k-points, 14 steps) on 16 vCPUs (AMD EPYC), summing to 49 min.", "r²SCAN+U single point, 4 runs (spin-polarised): from 50 s (28 atoms, 96 k-points) to 6.2 min (56 atoms, 16 k-points, cell with vacuum) on 4 vCPUs (Intel Xeon), summing to 9.2 min.", "r²SCAN+U single point, 12 runs (spin-polarised): from 48 s (56 atoms, 9 k-points, cell with vacuum) to 18 min (84 atoms, 64 k-points, cell with vacuum) on 16 vCPUs (AMD EPYC), summing to 58 min.", "r²SCAN+U single point, 2 runs (56 atoms, 16 k-points, spin-polarised, cell with vacuum): 6 s each on one H100 GPU.", "r²SCAN+U single point with band energies, 5 runs (spin-polarised): from 9 s (28 atoms, 3×3×3 k-mesh, bands at 1 k-point) to 5.2 min (84 atoms, 16 k-points, bands at 20 k-points, cell with vacuum) on 16 vCPUs (AMD EPYC), summing to 14 min.", "HSE06 single point with band energies (28 atoms, 3×3×3 k-mesh, bands at 5 k-points, spin-polarised): 71 s on 16 vCPUs (AMD EPYC).", "HSE06 single point, 4 runs (56 atoms, 9 k-points, spin-polarised, cell with vacuum): 7.3 to 12 min each on 16 vCPUs (AMD EPYC), summing to 34 min.", "Together these used 48 vCPU-hours and 12 s of an H100.", "These runs were for 4 cuts of its faces together."]}}